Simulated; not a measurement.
{"formula": "Na2AgAs", "space_group": "Cmcm", "property": "Pockels effect", "method": {"name": "the symmetry of the structure as r²SCAN relaxed it, within 0.03 Å", "program": "dft", "known_error": "It is exact for that structure, but the relaxation can lose a weak distortion, and can't find one that the starting structure's symmetry forbids."}, "notes": ["The remaining notes are on the crystal's structure and ground state.", "A measured crystal that otherwise matches it is reported with a distortion to a lower symmetry, which the calculated one lacks."], "values": {"largest_r_pm_per_V": 0.0, "largest_n3r_pm_per_V": 0.0, "largest_n3r_over_the_permittivity_along_the_field_pm_per_V": 0.0}, "structure": {"cell": {"a": 8.776, "b": 7.395, "c": 5.595}, "sites": [["Na", "8g", 0.1765, 0.355, 0.25], ["Ag", "4a", 0, 0, 0], ["As", "4c", 0, 0.7135, 0.25]], "relaxed_in": "r²SCAN", "starting_structure": "a measured one from the Crystallography Open Database"}, "ground_state": {"method": "r²SCAN", "program": "dft", "energy_above_hull_meV_per_atom": 0, "magnetic_order": "none"}, "notes_on_the_results": {"notes": ["It is zero, since the crystal has an inversion centre.", "The remaining notes are on the crystal's structure and ground state.", "The crystal's relaxation began in space group C222_1 with 8 atoms in the primitive cell, and ended within 0.03 Å of the higher symmetry of space group Cmcm.", "At its size, the gap in r²SCAN is typically 20 to 40% too narrow, by our tests, and can be under half the real one."]}}